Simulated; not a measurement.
{"formula": "CsCeSiS4", "space_group": "Pnma", "property": "band gap", "method": {"name": "HSE06, without phonons or spin–orbit coupling", "program": "dft", "known_error": "We have no test on such magnets, and in our tests on 44 magnetic insulators of 3d metals HSE06 missed the measured gap by 0.7 eV on average."}, "notes": ["Coordinates of k are in the reciprocal axes of the conventional cell.", "The remaining notes are on the crystal's structure and ground state.", "r²SCAN leaves the 4f electron of trivalent Ce at the Fermi level, which can make an insulator a metal. A partly filled 4f shell has several states in r²SCAN, and a calculation can end in one that is up to 0.1 eV per atom above the lowest.", "r²SCAN+rVV10 can choose the wrong magnetic order, or give one to a crystal that really has none."], "caution": "The crystal's structure or ground state is in some doubt; see the notes after the results.", "structure": {"cell": {"a": 17.785, "b": 6.665, "c": 6.46}, "sites": [["Cs", "4c", 0.217, 0.25, 0.0082], ["Ce", "4c", 0.4769, 0.25, 0.2118], ["Si", "4c", 0.4124, 0.25, 0.7152], ["S", "4c", 0.0283, 0.25, 0.8676], ["S", "4c", 0.3421, 0.25, 0.4539], ["S", "8d", 0.1056, 0.4988, 0.4114]], "relaxed_in": "r²SCAN+rVV10", "starting_structure": "a calculated one from the Materials Project"}, "values": {"band_gap_eV": 3.44, "gap_type": "direct", "valence_top_at": "zone-boundary point k = (0.5, 0, 0.5)", "conduction_bottom_at": "zone-boundary point k = (0.5, 0, 0.5)", "least_direct_gap_eV": 3.44}, "ground_state": {"method": "r²SCAN+rVV10", "program": "dft", "energy_above_hull_meV_per_atom": 0, "band_gap_eV": 0.85, "magnetic_order": "ferromagnetic", "kind_of_order_is_decided_in_this_method": false}, "notes_on_the_results": {"notes": ["Both edges belong to the majority spin.", "The valence bands are as high at the zone-boundary point k = (0, 0, 0.5), to within 0.01 eV.", "The remaining notes are on the crystal's structure and ground state.", "The magnetic order is undecided, since the lowest states are too close to rank with confidence."]}, "run_times": {"this_property": ["HSE06 single point with band energies (28 atoms, 12 k-points, bands at 6 k-points, spin-polarised): 8.8 min on 32 vCPUs (AMD EPYC)."]}}